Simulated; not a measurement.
{"material": "amorphous Be₀.₅Si₀.₅O₁.₀₉N₀.₂₇ on Ge", "family": "amorphous insulators on silicon, germanium and other cubic channels", "design": {"channel": "Ge", "host": "Si", "guest": "Be", "share": 0.5, "nitrogen": 0.2}, "what": "one periodic stack of amorphous Be₀.₅Si₀.₅O₁.₀₉N₀.₂₇ and Ge(001), with two interfaces", "formula": "Be35Ge88N22O88Si35", "method": "A stack is periodic, with two abrupt interfaces on Ge(001), and has no native oxide, interlayer, hydrogen or fixed charge. The insulator has just enough extra anions to take the electrons of the faces' cut bonds. The insulator was melted and quenched between the faces by the learned potential PET-MAD, with every mass set to 25 u, under restraints that keep the channel whole, its back bonds free of anions, the anions apart and the film unpolarised. Then r²SCAN relaxed it for up to about eight steps at one k-point, with the channel's inner planes held, and lined up the two sides by the potentials at their atoms. The insulator's edges are medians over 6 cells of the glass alone, which PET-MAD quenched and r²SCAN relaxed. They are from PBE0 with 1/ε∞ of exact exchange, in one snapshot of PET-MAD's zero-point and 300 K vibrations. The channel's edges are HSE06's at r²SCAN's lattice, with the valence edge raised as spin–orbit coupling raises r²SCAN's. The code is our DFT code, but for the channel's lattice and spin–orbit shift and the glass's ε∞, which are VASP's.", "check_against_measurements": {"summary": "This method failed its check, against internal photoemission from one group on 12 channels and photoemission from seven groups on silicon. Between channels, a change in the insulator's conduction edge over the channel's valence edge was 0.68 eV off (root mean square), where 0.5 was allowed and predicting no change gives 0.70. A change of insulator was 0.69 eV off for electrons, against 0.64, and 0.87 for holes, against 0.92. Without silica, both were about twice as far off as predicting no change. Against internal photoemission, the conduction edges of insulators other than silica lay 0.5 eV too low on silicon, on average, and 0.5 eV too high on germanium. Barriers for holes were 0.7 eV too high on average, and Al₂O₃'s and HfO₂'s on silicon 0.9 to 2.3 eV too high. Nine of the alloy channels weren't compared, SiGe among them. The channel's gap, which the barrier for electrons subtracts, is unchecked, as are the density, the permittivity and the bonds.", "properties": {}}, "caveats": ["The potential feels no long-range field, and it sets where the ions near the interface end up, and so the interface's dipole. Melting eight pairs again in r²SCAN moved their mean barriers by up to 0.7 eV, and the standard errors leave that out.", "A stack has a gap if r²SCAN gives it over 0.3 eV at its one k-point. The others are averaged in, and the mean is unsound if they are the majority.", "By our own rule, a cell is partly crystallised if its cations' strongest Bragg peak is over half a perfect crystal's. Glassy ones have 0.15 to 0.4 of it, and some lie between.", "The hybrid's gaps of these glasses can miss those of real films by about 2 eV either way. Silica's is 9.9 eV against a measured 8.9 (Afanas'ev and Stesmans, 2000)."], "this_stack": {"electron_barrier_ev": null, "hole_barrier_ev": null, "r2scan_gap_at_one_k_point_ev": 0.063}, "mean_of_all_stacks": {"electron_barrier_ev": null, "hole_barrier_ev": null, "percent_with_a_gap": 30.0}, "partly_crystallised": false, "strongest_bragg_peak_of_the_cations": 0.173, "mean_atom_of_the_channel_faces": {"bonds_to_insulator_anions": 1.75, "bonds_to_insulator_cations": 0.188, "bonds_along_the_face": 0.125, "share_with_under_four_bonds": 0.125}, "largest_force_left_ev_angstrom": 0.146, "quench_ps": 13.8, "structure_from_learned_potential": {"lattice_angstrom": [[11.361, 0.0, 0.0], [0.0, 11.361, 0.0], [0.0, 0.0, 33.243]], "sites_fractional": [["Ge", 0.038, 0.0503, 0.4482], ["Ge", 0.2444, 0.259, 0.4254], ["Ge", 0.935, 0.4738, 0.4293], ["Ge", 0.2531, 0.7867, 0.421], ["Ge", 0.5426, 0.0459, 0.4345], ["Ge", 0.7558, 0.2497, 0.4168], ["Ge", 0.4644, 0.4672, 0.4245], ["Ge", 0.7553, 0.7444, 0.4288], ["Ge", 0.1093, 0.3842, 0.3873], ["Ge", 0.3795, 0.1272, 0.3877], ["Ge", 0.1118, 0.9082, 0.3855], ["Ge", 0.3649, 0.6266, 0.386], ["Ge", 0.6182, 0.375, 0.3808], ["Ge", 0.8963, 0.1166, 0.3857], ["Ge", 0.6324, 0.8873, 0.39], ["Ge", 0.8686, 0.6265, 0.3812], ["Ge", 0.0009, 0.2517, 0.3419], ["Ge", 0.2543, 0.0043, 0.3422], ["Ge", 0.0049, 0.7564, 0.3434], ["Ge", 0.2441, 0.5008, 0.3429], ["Ge", 0.4964, 0.2471, 0.3409], ["Ge", 0.7565, 0.0026, 0.3435], ["Ge", 0.503, 0.7532, 0.346], ["Ge", 0.7455, 0.5013, 0.3401], ["Ge", 0.125, 0.125, 0.299], ["Ge", 0.375, 0.375, 0.299], ["Ge", 0.125, 0.625, 0.299], ["Ge", 0.375, 0.875, 0.299], ["Ge", 0.625, 0.125, 0.299], ["Ge", 0.875, 0.375, 0.299], ["Ge", 0.625, 0.625, 0.299], ["Ge", 0.875, 0.875, 0.299], ["Ge", 0.0, 0.0, 0.2563], ["Ge", 0.25, 0.25, 0.2563], ["Ge", 0.0, 0.5, 0.2563], ["Ge", 0.25, 0.75, 0.2563], ["Ge", 0.5, 0.0, 0.2563], ["Ge", 0.75, 0.25, 0.2563], ["Ge", 0.5, 0.5, 0.2563], ["Ge", 0.75, 0.75, 0.2563], ["Ge", 0.125, 0.375, 0.2136], ["Ge", 0.375, 0.125, 0.2136], ["Ge", 0.125, 0.875, 0.2136], ["Ge", 0.375, 0.625, 0.2136], ["Ge", 0.625, 0.375, 0.2136], ["Ge", 0.875, 0.125, 0.2136], ["Ge", 0.625, 0.875, 0.2136], ["Ge", 0.875, 0.625, 0.2136], ["Ge", 0.0, 0.25, 0.1709], ["Ge", 0.25, 0.0, 0.1709], ["Ge", 0.0, 0.75, 0.1709], ["Ge", 0.25, 0.5, 0.1709], ["Ge", 0.5, 0.25, 0.1709], ["Ge", 0.75, 0.0, 0.1709], ["Ge", 0.5, 0.75, 0.1709], ["Ge", 0.75, 0.5, 0.1709], ["Ge", 0.125, 0.125, 0.1282], ["Ge", 0.375, 0.375, 0.1282], ["Ge", 0.125, 0.625, 0.1282], ["Ge", 0.375, 0.875, 0.1282], ["Ge", 0.625, 0.125, 0.1282], ["Ge", 0.875, 0.375, 0.1282], ["Ge", 0.625, 0.625, 0.1282], ["Ge", 0.875, 0.875, 0.1282], ["Ge", 0.0036, 0.9943, 0.0831], ["Ge", 0.2535, 0.2407, 0.086], ["Ge", 0.0016, 0.5035, 0.084], ["Ge", 0.2463, 0.7424, 0.0852], ["Ge", 0.4981, 0.0088, 0.0866], ["Ge", 0.7488, 0.2473, 0.0819], ["Ge", 0.5105, 0.4915, 0.0858], ["Ge", 0.754, 0.7466, 0.0872], ["Ge", 0.1354, 0.371, 0.0449], ["Ge", 0.3706, 0.1167, 0.0394], ["Ge", 0.1173, 0.8564, 0.0396], ["Ge", 0.3762, 0.6094, 0.0468], ["Ge", 0.6295, 0.3765, 0.0358], ["Ge", 0.8713, 0.1103, 0.0396], ["Ge", 0.6403, 0.8915, 0.0509], ["Ge", 0.8668, 0.6219, 0.0415], ["Ge", 0.975, 0.2744, 0.0083], ["Ge", 0.2728, 0.9501, 0.0003], ["Ge", 0.9556, 0.7638, 0.9937], ["Ge", 0.3028, 0.4412, 0.0048], ["Ge", 0.4643, 0.2775, 0.9995], ["Ge", 0.7558, 0.9751, 0.9942], ["Ge", 0.4949, 0.7711, 0.0214], ["Ge", 0.7815, 0.4825, 0.9906], ["O", 0.4526, 0.782, 0.7626], ["O", 0.6669, 0.0512, 0.9594], ["Si", 0.2663, 0.3339, 0.7452], ["O", 0.9918, 0.4637, 0.5606], ["N", 0.3437, 0.5042, 0.8839], ["Be", 0.9379, 0.7028, 0.86], ["O", 0.8407, 0.3564, 0.4442], ["O", 0.009, 0.6415, 0.6143], ["N", 0.5419, 0.0681, 0.8853], ["Be", 0.4909, 0.9217, 0.8801], ["O", 0.0602, 0.7722, 0.8481], ["N", 0.2636, 0.2479, 0.621], ["O", 0.3808, 0.652, 0.6967], ["Be", 0.1937, 0.2209, 0.5827], ["Si", 0.2893, 0.6275, 0.544], ["O", 0.7872, 0.6544, 0.5304], ["Be", 0.7403, 0.6507, 0.714], ["Si", 0.0383, 0.5918, 0.5695], ["O", 0.566, 0.9619, 0.7382], ["O", 0.3466, 0.3713, 0.4476], ["Si", 0.504, 0.3237, 0.5496], ["O", 0.0159, 0.4608, 0.7217], ["O", 0.6844, 0.575, 0.8262], ["O", 0.2967, 0.555, 0.5039], ["Si", 0.8647, 0.8817, 0.9139], ["Be", 0.3032, 0.8808, 0.852], ["Be", 0.271, 0.5903, 0.6169], ["Be", 0.9001, 0.3785, 0.5765], ["Si", 0.2118, 0.359, 0.6518], ["Be", 0.5134, 0.5949, 0.5619], ["O", 0.5797, 0.4283, 0.8735], ["Si", 0.4595, 0.762, 0.9487], ["O", 0.2044, 0.8081, 0.7163], ["Be", 0.5634, 0.8148, 0.6762], ["O", 0.5918, 0.8932, 0.6377], ["O", 0.2706, 0.4821, 0.6409], ["N", 0.8884, 0.3698, 0.982], ["Be", 0.1269, 0.7495, 0.5106], ["Be", 0.0411, 0.1071, 0.6856], ["N", 0.1532, 0.1688, 0.4591], ["Be", 0.322, 0.1133, 0.7776], ["O", 0.4096, 0.2726, 0.8792], ["O", 0.7445, 0.946, 0.8969], ["O", 0.4943, 0.275, 0.5957], ["O", 0.5389, 0.0307, 0.4884], ["Si", 0.7009, 0.9352, 0.606], ["N", 0.0765, 0.6619, 0.7684], ["O", 0.8796, 0.6843, 0.8191], ["Si", 0.1405, 0.71, 0.8123], ["O", 0.3827, 0.3556, 0.5298], ["Be", 0.3732, 0.8525, 0.7939], ["O", 0.1672, 0.7722, 0.4674], ["O", 0.5751, 0.7308, 0.9769], ["Be", 0.9832, 0.1651, 0.5651], ["Si", 0.6439, 0.1321, 0.4986], ["N", 0.6535, 0.1649, 0.447], ["O", 0.1327, 0.1441, 0.8992], ["N", 0.4105, 0.8814, 0.6818], ["Si", 0.7501, 0.6741, 0.7995], ["N", 0.3913, 0.8512, 0.9863], ["Be", 0.0688, 0.2508, 0.8759], ["O", 0.5775, 0.4531, 0.5593], ["N", 0.6448, 0.0465, 0.8062], ["O", 0.5865, 0.2432, 0.5228], ["O", 0.6812, 0.849, 0.5657], ["Si", 0.6778, 0.4345, 0.8368], ["O", 0.2242, 0.9237, 0.8867], ["Be", 0.8279, 0.253, 0.8708], ["O", 0.8077, 0.4703, 0.6026], ["Be", 0.465, 0.9554, 0.6411], ["Si", 0.4792, 0.2326, 0.7157], ["N", 0.3135, 0.9638, 0.7622], ["O", 0.4838, 0.823, 0.9078], ["O", 0.4988, 0.5001, 0.4753], ["O", 0.26, 0.7653, 0.5317], ["O", 0.9866, 0.4855, 0.8021], ["O", 0.7427, 0.1905, 0.8997], ["O", 0.3433, 0.0914, 0.925], ["O", 0.4159, 0.0585, 0.6205], ["O", 0.9944, 0.1151, 0.7763], ["O", 0.2235, 0.7231, 0.6437], ["O", 0.2375, 0.3202, 0.698], ["O", 0.7572, 0.5616, 0.9473], ["N", 0.9875, 0.9479, 0.9032], ["O", 0.9304, 0.0381, 0.5739], ["Si", 0.6623, 0.0858, 0.7578], ["Si", 0.4893, 0.4284, 0.7778], ["O", 0.6037, 0.1975, 0.7361], ["O", 0.264, 0.7864, 0.8175], ["Be", 0.1418, 0.1891, 0.5057], ["O", 0.1853, 0.5887, 0.5755], ["O", 0.4009, 0.4379, 0.8192], ["O", 0.0189, 0.7346, 0.686], ["O", 0.2443, 0.4654, 0.957], ["N", 0.4176, 0.3335, 0.7468], ["Si", 0.9021, 0.668, 0.5002], ["Si", 0.1799, 0.935, 0.7407], ["O", 0.6976, 0.0697, 0.5948], ["Si", 0.4188, 0.9707, 0.7246], ["O", 0.6353, 0.634, 0.5901], ["O", 0.052, 0.8664, 0.6174], ["Be", 0.0843, 0.4989, 0.76], ["Be", 0.2934, 0.5145, 0.8396], ["O", 0.3681, 0.8429, 0.4529], ["Be", 0.0577, 0.6264, 0.9177], ["O", 0.9851, 0.0635, 0.6492], ["Si", 0.2893, 0.5667, 0.9246], ["O", 0.988, 0.5736, 0.8799], ["Si", 0.6661, 0.492, 0.597], ["N", 0.0179, 0.6918, 0.531], ["O", 0.9731, 0.6592, 0.9534], ["Be", 0.0963, 0.1639, 0.7462], ["Si", 0.2124, 0.0396, 0.9165], ["O", 0.4026, 0.11, 0.7179], ["O", 0.1355, 0.0425, 0.7135], ["O", 0.0747, 0.9023, 0.7714], ["O", 0.3936, 0.6371, 0.9478], ["Si", 0.591, 0.8138, 0.7548], ["N", 0.6176, 0.7362, 0.712], ["O", 0.8687, 0.9422, 0.8116], ["Si", 0.9936, 0.9913, 0.8005], ["Be", 0.7975, 0.1205, 0.5653], ["Si", 0.0514, 0.4884, 0.8452], ["N", 0.68, 0.8048, 0.7942], ["N", 0.9993, 0.2182, 0.7133], ["O", 0.5595, 0.6752, 0.5244], ["Si", 0.4504, 0.1713, 0.9098], ["Si", 0.9878, 0.3536, 0.6923], ["O", 0.7942, 0.3678, 0.849], ["O", 0.6093, 0.3764, 0.7977], ["Si", 0.683, 0.0702, 0.9094], ["Be", 0.0808, 0.7219, 0.7255], ["O", 0.5042, 0.2375, 0.9495], ["O", 0.0677, 0.3621, 0.6502], ["Be", 0.5716, 0.6137, 0.4819], ["O", 0.2216, 0.2047, 0.7648], ["O", 0.8021, 0.6246, 0.7561], ["N", 0.4771, 0.2553, 0.6668], ["O", 0.8257, 0.8977, 0.626], ["O", 0.4215, 0.1423, 0.8068], ["N", 0.6315, 0.4402, 0.6421], ["O", 0.786, 0.5895, 0.6768], ["Si", 0.6765, 0.7174, 0.5508], ["Be", 0.082, 0.8976, 0.8701], ["Be", 0.4787, 0.652, 0.7292], ["O", 0.9492, 0.1943, 0.8684], ["Be", 0.0075, 0.073, 0.8788], ["O", 0.2068, 0.441, 0.7676], ["Si", 0.4417, 0.4075, 0.8677], ["O", 0.862, 0.7715, 0.4682], ["Si", 0.0672, 0.7442, 0.6415], ["Be", 0.7382, 0.9303, 0.8097], ["O", 0.173, 0.5771, 0.8341], ["Si", 0.9496, 0.9695, 0.6164], ["O", 0.7622, 0.0975, 0.5195], ["Be", 0.9396, 0.6111, 0.7822], ["O", 0.1766, 0.9981, 0.9621], ["Si", 0.3083, 0.7633, 0.6838], ["O", 0.8757, 0.2485, 0.5711], ["Si", 0.4013, 0.1961, 0.628], ["Si", 0.7749, 0.4653, 0.657], ["O", 0.0754, 0.0094, 0.8392], ["O", 0.5087, 0.5528, 0.7579], ["O", 0.1054, 0.3734, 0.8643], ["N", 0.8489, 0.8661, 0.9686], ["Si", 0.51, 0.0531, 0.8288], ["N", 0.1132, 0.1909, 0.5489], ["O", 0.1832, 0.6552, 0.9178], ["O", 0.852, 0.7448, 0.8968], ["O", 0.9313, 0.5472, 0.4757], ["Be", 0.9046, 0.1473, 0.7419], ["Be", 0.3691, 0.4416, 0.4941], ["O", 0.6489, 0.65, 0.448], ["Be", 0.8478, 0.6419, 0.9289], ["O", 0.8513, 0.3611, 0.6745], ["Be", 0.5491, 0.3334, 0.6388], ["Be", 0.2926, 0.8068, 0.4883], ["N", 0.4332, 0.9229, 0.8359], ["O", 0.7909, 0.0768, 0.7403], ["O", 0.3901, 0.6158, 0.5789]]}, "structure_after_r2scan": {"lattice_angstrom": [[11.361, 0.0, 0.0], [0.0, 11.361, 0.0], [0.0, 0.0, 33.243]], "sites_fractional": [["Ge", 0.0425, 0.0519, 0.4519], ["Ge", 0.2474, 0.2566, 0.425], ["Ge", 0.9405, 0.472, 0.4288], ["Ge", 0.2535, 0.7865, 0.4225], ["Ge", 0.5452, 0.0417, 0.4339], ["Ge", 0.7552, 0.2474, 0.4178], ["Ge", 0.4646, 0.4669, 0.4249], ["Ge", 0.7584, 0.7375, 0.4284], ["Ge", 0.1121, 0.3812, 0.3872], ["Ge", 0.3816, 0.1245, 0.3881], ["Ge", 0.1111, 0.9072, 0.3853], ["Ge", 0.3658, 0.6266, 0.3855], ["Ge", 0.6187, 0.375, 0.3807], ["Ge", 0.8977, 0.1134, 0.3856], ["Ge", 0.6361, 0.8841, 0.3907], ["Ge", 0.8728, 0.6244, 0.3806], ["Ge", 0.0008, 0.2504, 0.3422], ["Ge", 0.2539, 0.004, 0.3423], ["Ge", 0.0062, 0.756, 0.343], ["Ge", 0.2437, 0.5006, 0.343], ["Ge", 0.4966, 0.2461, 0.3411], ["Ge", 0.7564, 0.0024, 0.3435], ["Ge", 0.504, 0.754, 0.346], ["Ge", 0.7468, 0.501, 0.3403], ["Ge", 0.125, 0.125, 0.299], ["Ge", 0.375, 0.375, 0.299], ["Ge", 0.125, 0.625, 0.299], ["Ge", 0.375, 0.875, 0.299], ["Ge", 0.625, 0.125, 0.299], ["Ge", 0.875, 0.375, 0.299], ["Ge", 0.625, 0.625, 0.299], ["Ge", 0.875, 0.875, 0.299], ["Ge", 0.0, 0.0, 0.2563], ["Ge", 0.25, 0.25, 0.2563], ["Ge", 0.0, 0.5, 0.2563], ["Ge", 0.25, 0.75, 0.2563], ["Ge", 0.5, 0.0, 0.2563], ["Ge", 0.75, 0.25, 0.2563], ["Ge", 0.5, 0.5, 0.2563], ["Ge", 0.75, 0.75, 0.2563], ["Ge", 0.125, 0.375, 0.2136], ["Ge", 0.375, 0.125, 0.2136], ["Ge", 0.125, 0.875, 0.2136], ["Ge", 0.375, 0.625, 0.2136], ["Ge", 0.625, 0.375, 0.2136], ["Ge", 0.875, 0.125, 0.2136], ["Ge", 0.625, 0.875, 0.2136], ["Ge", 0.875, 0.625, 0.2136], ["Ge", 0.0, 0.25, 0.1709], ["Ge", 0.25, 0.0, 0.1709], ["Ge", 0.0, 0.75, 0.1709], ["Ge", 0.25, 0.5, 0.1709], ["Ge", 0.5, 0.25, 0.1709], ["Ge", 0.75, 0.0, 0.1709], ["Ge", 0.5, 0.75, 0.1709], ["Ge", 0.75, 0.5, 0.1709], ["Ge", 0.125, 0.125, 0.1282], ["Ge", 0.375, 0.375, 0.1282], ["Ge", 0.125, 0.625, 0.1282], ["Ge", 0.375, 0.875, 0.1282], ["Ge", 0.625, 0.125, 0.1282], ["Ge", 0.875, 0.375, 0.1282], ["Ge", 0.625, 0.625, 0.1282], ["Ge", 0.875, 0.875, 0.1282], ["Ge", 0.0023, 0.9939, 0.0837], ["Ge", 0.252, 0.2419, 0.0862], ["Ge", 0.001, 0.5034, 0.0843], ["Ge", 0.2485, 0.7402, 0.0843], ["Ge", 0.4975, 0.0083, 0.0864], ["Ge", 0.7502, 0.2473, 0.0823], ["Ge", 0.5093, 0.4936, 0.0857], ["Ge", 0.7527, 0.7477, 0.0874], ["Ge", 0.1365, 0.3753, 0.045], ["Ge", 0.3678, 0.1161, 0.0398], ["Ge", 0.1146, 0.856, 0.0404], ["Ge", 0.3805, 0.6118, 0.0439], ["Ge", 0.6284, 0.3737, 0.0368], ["Ge", 0.8722, 0.1113, 0.0397], ["Ge", 0.6375, 0.8888, 0.0497], ["Ge", 0.8641, 0.6211, 0.0421], ["Ge", 0.9769, 0.2767, 0.0087], ["Ge", 0.2635, 0.9553, 0.0014], ["Ge", 0.953, 0.7619, 0.9941], ["Ge", 0.3054, 0.4395, 0.0049], ["Ge", 0.4627, 0.276, 0.0012], ["Ge", 0.7557, 0.977, 0.9951], ["Ge", 0.4949, 0.7751, 0.0159], ["Ge", 0.7761, 0.4821, 0.9917], ["O", 0.445, 0.8235, 0.7608], ["O", 0.6653, 0.0528, 0.9607], ["Si", 0.261, 0.3302, 0.7466], ["O", 0.9939, 0.4614, 0.5623], ["N", 0.3454, 0.5065, 0.8832], ["Be", 0.9323, 0.6995, 0.8602], ["O", 0.8453, 0.3542, 0.4425], ["O", 0.009, 0.6405, 0.6151], ["N", 0.5377, 0.07, 0.8872], ["Be", 0.4795, 0.9314, 0.8816], ["O", 0.0567, 0.7679, 0.8498], ["N", 0.2552, 0.2452, 0.623], ["O", 0.3749, 0.6485, 0.6967], ["Be", 0.1845, 0.2131, 0.5854], ["Si", 0.2934, 0.6187, 0.5445], ["O", 0.7973, 0.651, 0.5313], ["Be", 0.7377, 0.6476, 0.7137], ["Si", 0.0408, 0.5901, 0.5703], ["O", 0.5799, 0.9595, 0.7341], ["O", 0.3472, 0.3706, 0.4465], ["Si", 0.5012, 0.3165, 0.5503], ["O", 0.0135, 0.4603, 0.723], ["O", 0.6809, 0.5696, 0.8255], ["O", 0.2846, 0.5465, 0.5038], ["Si", 0.8529, 0.8774, 0.9142], ["Be", 0.3158, 0.8572, 0.862], ["Be", 0.237, 0.5908, 0.624], ["Be", 0.9018, 0.3745, 0.578], ["Si", 0.2014, 0.3539, 0.654], ["Be", 0.5244, 0.5866, 0.5576], ["O", 0.5787, 0.4207, 0.8725], ["Si", 0.4336, 0.7684, 0.9458], ["O", 0.1994, 0.808, 0.718], ["Be", 0.5536, 0.817, 0.6768], ["O", 0.5829, 0.8937, 0.638], ["O", 0.2561, 0.4796, 0.6442], ["N", 0.8906, 0.3769, 0.9846], ["Be", 0.1357, 0.7453, 0.5116], ["Be", 0.0333, 0.1088, 0.687], ["N", 0.157, 0.1705, 0.4601], ["Be", 0.3129, 0.1131, 0.7798], ["O", 0.4033, 0.2732, 0.8803], ["O", 0.7345, 0.9436, 0.8979], ["O", 0.4846, 0.2729, 0.5967], ["O", 0.5416, 0.0209, 0.4875], ["Si", 0.6941, 0.9336, 0.6072], ["N", 0.0756, 0.6607, 0.7703], ["O", 0.8746, 0.6821, 0.8193], ["Si", 0.1404, 0.7067, 0.8143], ["O", 0.3834, 0.3503, 0.5284], ["Be", 0.3573, 0.8673, 0.7979], ["O", 0.1682, 0.7836, 0.4689], ["O", 0.564, 0.7549, 0.967], ["Be", 0.9787, 0.1596, 0.565], ["Si", 0.6428, 0.1247, 0.4991], ["N", 0.6517, 0.1638, 0.4476], ["O", 0.1276, 0.1405, 0.8989], ["N", 0.4043, 0.8786, 0.6831], ["Si", 0.7459, 0.6698, 0.7989], ["N", 0.3773, 0.8535, 0.9854], ["Be", 0.0646, 0.2496, 0.8767], ["O", 0.5834, 0.4414, 0.5581], ["N", 0.6378, 0.0437, 0.8053], ["O", 0.5807, 0.2295, 0.5246], ["O", 0.6847, 0.8419, 0.5676], ["Si", 0.6751, 0.4291, 0.8355], ["O", 0.2156, 0.9204, 0.8886], ["Be", 0.8239, 0.25, 0.8706], ["O", 0.8064, 0.4597, 0.604], ["Be", 0.4545, 0.9551, 0.6429], ["Si", 0.475, 0.2202, 0.7171], ["N", 0.2955, 0.9691, 0.766], ["O", 0.425, 0.8244, 0.9022], ["O", 0.4958, 0.5022, 0.4756], ["O", 0.2674, 0.7581, 0.5316], ["O", 0.9838, 0.4832, 0.803], ["O", 0.7416, 0.1883, 0.9005], ["O", 0.3385, 0.0911, 0.9261], ["O", 0.4053, 0.0547, 0.6199], ["O", 0.9886, 0.1115, 0.7786], ["O", 0.2129, 0.7206, 0.6463], ["O", 0.2302, 0.3135, 0.6996], ["O", 0.7503, 0.5624, 0.9486], ["N", 0.9772, 0.946, 0.9025], ["O", 0.9248, 0.0337, 0.5745], ["Si", 0.6596, 0.078, 0.7561], ["Si", 0.4862, 0.4235, 0.7768], ["O", 0.6034, 0.194, 0.736], ["O", 0.2663, 0.7784, 0.8215], ["Be", 0.1484, 0.192, 0.5072], ["O", 0.1886, 0.5894, 0.5776], ["O", 0.4005, 0.4377, 0.8186], ["O", 0.01, 0.7339, 0.6884], ["O", 0.2504, 0.4527, 0.9561], ["N", 0.4128, 0.3253, 0.7474], ["Si", 0.9092, 0.6648, 0.5003], ["Si", 0.1692, 0.936, 0.7422], ["O", 0.6909, 0.0659, 0.5928], ["Si", 0.4149, 0.9533, 0.7305], ["O", 0.6404, 0.6236, 0.5888], ["O", 0.043, 0.8673, 0.62], ["Be", 0.0834, 0.4968, 0.7612], ["Be", 0.2918, 0.5132, 0.839], ["O", 0.3722, 0.8412, 0.4528], ["Be", 0.0516, 0.6209, 0.918], ["O", 0.9813, 0.0714, 0.6487], ["Si", 0.2867, 0.5593, 0.9248], ["O", 0.9811, 0.5704, 0.8806], ["Si", 0.6652, 0.4821, 0.5972], ["N", 0.0251, 0.6878, 0.5309], ["O", 0.968, 0.6584, 0.9534], ["Be", 0.0895, 0.1624, 0.7485], ["Si", 0.2088, 0.0386, 0.9172], ["O", 0.4051, 0.0952, 0.7211], ["O", 0.1252, 0.041, 0.7142], ["O", 0.0613, 0.8975, 0.7715], ["O", 0.3847, 0.6361, 0.9491], ["Si", 0.5897, 0.8144, 0.7533], ["N", 0.6079, 0.7286, 0.7115], ["O", 0.8588, 0.9377, 0.8142], ["Si", 0.9828, 0.9856, 0.8013], ["Be", 0.7949, 0.1144, 0.5648], ["Si", 0.0477, 0.4856, 0.8462], ["N", 0.6732, 0.7989, 0.7937], ["N", 0.9925, 0.2174, 0.716], ["O", 0.5737, 0.6721, 0.5222], ["Si", 0.4451, 0.1729, 0.911], ["Si", 0.9799, 0.3516, 0.6949], ["O", 0.7913, 0.3625, 0.8479], ["O", 0.6071, 0.3724, 0.7963], ["Si", 0.6775, 0.071, 0.9107], ["Be", 0.0756, 0.7239, 0.7276], ["O", 0.4994, 0.2379, 0.9508], ["O", 0.0572, 0.3563, 0.6521], ["Be", 0.5772, 0.6107, 0.4807], ["O", 0.2136, 0.2042, 0.7669], ["O", 0.7994, 0.6228, 0.7556], ["N", 0.471, 0.2468, 0.6682], ["O", 0.8181, 0.903, 0.6293], ["O", 0.4158, 0.1458, 0.808], ["N", 0.6264, 0.4338, 0.6423], ["O", 0.7801, 0.587, 0.676], ["Si", 0.6851, 0.7116, 0.5515], ["Be", 0.0823, 0.8924, 0.8709], ["Be", 0.49, 0.6297, 0.7201], ["O", 0.9457, 0.1934, 0.8685], ["Be", 0.0047, 0.074, 0.8788], ["O", 0.2067, 0.4408, 0.7686], ["Si", 0.4399, 0.4061, 0.8673], ["O", 0.8647, 0.7657, 0.4677], ["Si", 0.057, 0.7451, 0.6439], ["Be", 0.7283, 0.9262, 0.81], ["O", 0.1691, 0.5728, 0.8355], ["Si", 0.9424, 0.9719, 0.6184], ["O", 0.7644, 0.0921, 0.5181], ["Be", 0.9381, 0.6097, 0.7831], ["O", 0.1668, 0.001, 0.9626], ["Si", 0.3032, 0.7621, 0.6855], ["O", 0.8738, 0.245, 0.5702], ["Si", 0.3929, 0.1917, 0.6293], ["Si", 0.7687, 0.4598, 0.6582], ["O", 0.0648, 0.002, 0.8406], ["O", 0.5057, 0.5461, 0.7548], ["O", 0.1024, 0.3719, 0.866], ["N", 0.8494, 0.8678, 0.9684], ["Si", 0.5054, 0.0549, 0.8284], ["N", 0.1102, 0.1829, 0.5496], ["O", 0.1778, 0.6448, 0.9192], ["O", 0.8441, 0.7419, 0.8971], ["O", 0.9375, 0.5444, 0.4751], ["Be", 0.8995, 0.1463, 0.7444], ["Be", 0.3661, 0.4405, 0.4944], ["O", 0.6515, 0.639, 0.4449], ["Be", 0.8425, 0.6394, 0.9295], ["O", 0.8424, 0.3581, 0.6784], ["Be", 0.5422, 0.3272, 0.64], ["Be", 0.2979, 0.8097, 0.4896], ["N", 0.4274, 0.9291, 0.8375], ["O", 0.791, 0.0709, 0.741], ["O", 0.4042, 0.6045, 0.5733]]}, "definitions": "The barrier for holes is the channel's valence edge less the insulator's, and that for electrons is the insulator's conduction edge less the channel's. By our own rule, the glass's valence edge passes over one filled level for every 20 anions, which in oxides usually puts it 0.2 to 0.7 eV under the highest, and with nitrogen can put it further. Its conduction edge passes over up to as many empty levels that are spread over fewer than ten atoms.", "notes_on_the_results": {"why_null": "Most of this design's stacks have no gap, so charge can cross their interfaces and pin the line-up. The mean barriers are left null, as are those of each stack with no gap."}, "run_times": ["r²SCAN and HSE06 on the channel's crystal in our DFT code (8 atoms): 44 s on 16 vCPUs (Intel Xeon).", "melt, quench and vibrations of the glass with PET-MAD, 6 runs (132 atoms): 3,693 to 4,147 s each on 4 vCPUs (AMD EPYC).", "r²SCAN relaxation of the glass in our DFT code, 6 runs (132 atoms): 195 to 330 s each on 16 vCPUs (AMD EPYC, Intel Xeon).", "levels of the glass in our DFT code, once with HSE06 and twice with dielectric-dependent PBE0, 6 runs (132 atoms): 140 to 276 s each on 16 vCPUs (AMD EPYC, Intel Xeon).", "melt and quench of the insulator on the channel with PET-MAD, 10 runs (268 atoms): 1,279 to 1,551 s each on 16 vCPUs (AMD EPYC).", "r²SCAN relaxation of the stack in our DFT code, 10 runs (268 atoms): 266 to 785 s each on 16 vCPUs (AMD EPYC, Intel Xeon)."]}